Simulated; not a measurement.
{"formula": "La2AgGa3", "space_group": "Fmmm", "property": "plasma frequency and Fermi velocity", "method": {"name": "r²SCAN", "program": "The DFT code and BoltzTraP2 26.3.1", "known_error": "In our tests on 28 metals, its plasma frequencies missed the measured ones by 13% in the median and were mostly too high, most of all in the magnets Fe and FeSn, at 1.7 and 2.6 times the measured."}, "notes": ["BoltzTraP2 interpolated the bands from 2293 irreducible k-points. The sums over the Fermi surface are at 300 K, without spin–orbit coupling. The plasma frequency is Drude's, unscreened. All electrons are taken to have one mean free path λ, which isn't calculated. Correlations that make electrons heavier are left out."], "structure": {"cell": {"a": 8.375, "b": 8.962, "c": 15.49}, "sites": [["La", "8f", 0.25, 0.25, 0.25], ["La", "8g", 0.2393, 0, 0], ["Ag", "8i", 0, 0, 0.168], ["Ga", "8i", 0, 0, 0.338], ["Ga", "16m", 0, 0.2415, 0.4187]], "relaxed_in": "r²SCAN", "starting_structure": "a calculated one from the Alexandria database"}, "values": {"plasma_frequency_eV": 2.82, "rms_fermi_velocity_1e5_m_per_s": 3.25, "resistivity_times_mean_free_path_1e-16_ohm_m2": 22.6, "lowest_plasma_frequency_eV": 2.57, "highest_plasma_frequency_eV": 3.03, "resistivity_times_mean_free_path_along_best_axis_1e-16_ohm_m2": 17.5, "resistivity_times_mean_free_path_along_worst_axis_1e-16_ohm_m2": 32.8}, "ground_state": {"method": "r²SCAN", "program": "dft", "energy_above_hull_meV_per_atom": 34, "magnetic_order": "none"}, "notes_on_the_results": {"notes": ["The plasma frequency is 3.03 eV along a, 2.83 along b and 2.57 along c, with a root mean square of 2.82. On their own k-mesh, these sums have 0.69 states per eV and atom at the Fermi level.", "The resistivity times λ is 17.5 × 10⁻¹⁶ Ω m² along a, 22.2 along b and 32.8 along c, with a harmonic mean of 22.6."]}, "run_times": {"this_property": ["r²SCAN single point with band energies, 10 runs (12 atoms, 189 k-points): from 12 s (bands at 54 k-points) to 79 s (bands at 1,147 k-points) on 16 vCPUs (AMD EPYC), summing to 7.2 min.", "BoltzTraP2, band interpolation and Boltzmann transport, 5 runs (12 atoms, 8 bands): from 3 s (54 irreducible k-points) to 37 s (2,293 irreducible k-points) on 4 vCPUs (AMD EPYC), summing to 55 s.", "Together these used 2.0 vCPU-hours."]}}